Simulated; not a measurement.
{"formula": "CaZnSnF6", "space_group": "P312", "property": "band gap under pressure", "method": {"name": "r²SCAN, from cells of slightly less and more volume with the shape and atoms relaxed, at 0 K", "program": "dft", "known_error": "In our tests of r²SCAN on nine mostly stiff crystals without moments, the gap's dE/d ln V was on average 1.0 eV from the measured one and its dE/dP 7 meV per GPa, though a soft crystal's error per GPa can be many times that."}, "notes": ["The slopes leave out spin–orbit coupling, which can change them.", "The remaining notes are on the crystal's structure and ground state.", "The gap of a halide in r²SCAN is typically 25 to 35% too narrow, by our tests."], "structure": {"cell": {"a": 5.631, "c": 5.004}, "sites": [["Ca", "1a", 0, 0, 0], ["Zn", "1c", "1/3", "2/3", 0], ["Sn", "1f", "2/3", "1/3", 0.5], ["F", "6l", 0.0322, 0.3606, 0.2238]], "relaxed_in": "r²SCAN", "starting_structure": "a calculated one from the Alexandria database"}, "values": {"gap_slope_with_pressure_meV_per_GPa": -85.9, "gap_slope_with_log_volume_eV": 5.24, "least_direct_gap_slope_with_log_volume_eV": 5.2, "hydrostatic_bulk_modulus_GPa": 60.9}, "ground_state": {"method": "r²SCAN", "program": "dft", "energy_above_hull_meV_per_atom": 111, "band_gap_eV": 3.95, "band_gap_with_spin_orbit_eV": 3.91, "magnetic_order": "none"}, "notes_on_the_results": {"notes": ["With 2% less and more volume (steps of 0.02 in ln V), and the shape and atoms relaxed, the pressure changes by +1.24 and −1.19 GPa, which is a bulk modulus of 60.9 GPa. Each 1% of volume changes a by 0.08% and c by 0.85%.", "The r²SCAN gap changes by −107 meV when squeezed and by +102 meV when stretched, so dE/d ln V is 5.24 eV and dE/dP is −85.9 meV per GPa.", "The least direct gap changes by −107 meV when squeezed and by +101 meV when stretched, so its dE/d ln V is 5.20 eV and its dE/dP is −85.3 meV per GPa."]}, "run_times": {"this_property": ["r²SCAN relaxation in a fixed cell, 7 runs (9 atoms, 324 k-points): from 6 s (1 step) to 14 s (4 steps) on 16 vCPUs (AMD EPYC), summing to 63 s.", "r²SCAN single point with band energies, 3 runs (9 atoms, 80 k-points, bands at 41 k-points): 11 to 14 s each on 4 vCPUs (AMD EPYC), summing to 39 s.", "Together these used 19 vCPU-minutes."]}}